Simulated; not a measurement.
{"subject": "Diffusion of one C adatom on Mo(110)", "series": ["Adatoms on Mo(110), in which the adatom changes", "C adatoms on metals' bcc (110) faces, in which the substrate's metal changes"], "substrate": "The cell has Mo₆₄ and one adatom, in 10.89 × 10.89 Å at 109°, and is 22.2 Å high. It was cut from the bcc crystal (a = 3.143 Å in r²SCAN+rVV10), with close-packed rows along x, and its lowest 32 atoms are held. The clean slab was relaxed in each semilocal method, also from one random shake, which found nothing lower by over 0.02 eV. No other reconstruction was tried, whatever the real face does.", "method": {"r²SCAN+rVV10": "Plane-wave PAW in the DFT code, with a cutoff of 450 eV (the middle of a smooth one), 3 × 3 k-points centred on Γ, Gaussian smearing of 0.15 eV extrapolated to zero, and a dipole correction. Sites and saddles were run without spin, unless a test of each found a lower magnetic state. Each site and saddle is converged to 0.03 eV/Å on DFT's own forces, and each saddle's DFT curvature along its path is negative or nearly zero, unless a doubt says otherwise. Forces had an SCF tolerance of 1e-6 eV an atom, which is looser than the default. Each energy had the default, and the program's search for lower electronic states.", "PBEsol": "Converged in the same way at its own lattice constant (-0.4%), with a cutoff of 420 eV. Its points began at r²SCAN+rVV10's, and it had no search of its own for other sites or paths.", "RPBE": "Converged in the same way at its own lattice constant (+1.0%), with a cutoff of 420 eV. Its points began at r²SCAN+rVV10's, and it had no search of its own for other sites or paths.", "search": "The learned potential PET-MAD-S v1.6.0 and then PET-OMat-S v1.0.0, corrected to this case's 11 r²SCAN+rVV10 points, proposed the structures. From 6 unlike places it found 1 site and traced 2 paths between sites. Exchange with the surface's atoms isn't covered. Every energy here is DFT's, but which sites a saddle joins, and the stability of each point in other directions, rest on that corrected potential.", "left_out": "The energies have no zero-point or thermal part, and no spin–orbit coupling. The cell is neutral, and the surface has no defects but those named."}, "known_errors": ["Against 87 measured barriers on flat faces, mostly of metals, r²SCAN+rVV10's median error is 26% (0.08 eV), more often too high than too low, which misses our mark of 20%. Between cases that share an adatom or a substrate and differ by over 0.1 eV, it has the right order in 169 of 186 pairs, with a mean error of 47% of the mean difference. The measurements have errors too, and those of different laboratories sometimes differ severalfold. On the 67 that all three have, the median errors are 25% in r²SCAN+rVV10, 26% in PBEsol and 19% in RPBE.", "Against 26 measured adsorption energies of metal atoms, nearly all on metals, r²SCAN+rVV10's median error is 26% (0.53 eV; always guessing the measured median gives 15%), and it binds too strongly in 21. That misses our mark of 10%.", "A harder search from other starts, begun on another potential, was made for 24 random cases of this sort. It changed none of 31 barriers by over 0.03 eV, and 2 more had a value in only one of the searches. Rearranged structures are only met by chance, and it met one over 0.1 eV below the usual search's lowest in 1 of those cases. In one its lowest site was 1.6 eV (20%) higher.", "In 15 random cases on flat metals, two more layers with a finer k-mesh and more vacuum changed barriers by a mean of 0.01 eV (2% of their mean size) and at most 0.03 eV, and adsorption energies by a mean of 0.04 eV (1% or less of their mean size) and at most 0.14 eV. In 1 case the larger cell gave no barrier. In one more the two cells' lowest sites were unlike structures, 2.8 eV apart.", "In 11 random cases on flat metals, a wider cell changed barriers by a mean of 0.01 eV (3% of their mean size) and at most 0.07 eV, and adsorption energies by a mean of 0.04 eV (1% of their mean size) and at most 0.11 eV. In one more the two cells' lowest sites were unlike structures, 1.1 eV apart."], "meanings": "An adsorption energy is from the clean slab and the free atom, and is negative where the atom binds. A barrier for hopping is the highest saddle on the lowest route that was found from the adatom's lowest site to a copy of it, less that site's energy. A structure counts as rearranged, and not as a site, if an atom of the slab has left its place, or if the adatom lies over 2 Å below where it would touch the slab from above (by covalent radii).", "energies_eV": {"barrier for hopping, in the easiest direction": {"r²SCAN+rVV10": 1.1, "PBEsol": 1.189, "RPBE": 1.007}, "adsorption energy": {"r²SCAN+rVV10": -7.905, "PBEsol": -8.48, "RPBE": -7.511}}, "agreement_between_methods": ["The barrier for hopping spans 0.182 eV among these 3 methods, or 17% of their mean size.", "The adsorption energy spans 0.969 eV among these 3 methods, or 12% of their mean size.", "They agree on the sign of each energy that more than one of them gives."], "rates_per_second": {"about": "At 25, 100, 250 and 400 °C, for crossing one copy of that saddle from the site that its barrier counts from, by transition-state theory with no tunnelling or recrossing. Every method takes r²SCAN+rVV10's prefactors, which treat the adatom alone, on a held slab, as a quantum harmonic oscillator. The prefactors haven't been checked against measurements, and an error of 0.1 eV in a barrier changes a rate 49-fold at 25 °C and 5.6-fold at 400 °C.", "hopping, in the easiest direction": {"prefactor": "9.2e12, 8.9e12, 8.7e12, 8.6e12 (from vibrations of 9.2, 14.4 and 22.8 THz at the site, and 18.9 and 19.1 THz across the saddle)", "r²SCAN+rVV10": "2.3e-6, 1.2e-2, 2.2e2, 5.0e4", "PBEsol": "7.3e-8, 7.8e-4, 3.0e1, 1.1e4", "RPBE": "8.7e-5, 2.2e-1, 1.7e3, 2.5e5", "fastest_over_slowest": "1.2e3, 2.9e2, 57, 23"}}, "routes_in_r²SCAN+rVV10": {"barrier for hopping, in the easiest direction": "Routes of this height span the whole plane. On the corrected potential one of them has 1 move, of 2.7 Å, and advances by (-0.9, 2.6) Å."}, "sites_and_saddles_in_r²SCAN+rVV10": {"lowest site": {"place": "a long bridge (the lattice's own site)", "nearest_neighbours_A": "2 Mo at 1.99, 2 Mo at 2.19", "height_over_the_clean_slab's_outermost_atom_A": 0.42, "most_displaced_atom_of_the_slab": "Mo, by 0.38 Å", "adatom's_Bader_charge_e": -1.41, "adatom's_Hirshfeld_moment_muB": 0.0, "change_in_the_work_function_eV": 0.06, "atoms_around_the_adatom_A": "C 0.00 0.00 0.00; Mo -1.13 -1.59 -0.38; Mo 1.13 1.59 -0.38; Mo -1.76 1.24 -0.42; Mo 1.76 -1.24 -0.42; Mo 0.00 0.00 -2.53; Mo -2.72 -0.02 -2.54; Mo -0.89 2.57 -2.54; Mo 2.72 0.02 -2.54; Mo 0.89 -2.57 -2.54; Mo 3.74 1.29 -0.41; Mo -3.74 -1.29 -0.41; Mo 0.03 -3.95 -0.41; Mo -0.03 3.95 -0.41; Mo -1.84 -2.60 -2.59; Mo 1.84 2.60 -2.59"}, "saddle of the hop": {"energy_over_the_lowest_site_eV": 1.1, "place": "a short bridge", "nearest_neighbours_A": "2 Mo at 1.92", "height_over_the_clean_slab's_outermost_atom_A": 1.28, "most_displaced_atom_of_the_slab": "Mo, by 0.14 Å", "adatom's_Bader_charge_e": -1.06, "adatom's_Hirshfeld_moment_muB": 0.0, "change_in_the_work_function_eV": 0.14, "adatom's_rough_share_of_the_motion_along_the_path": 0.93, "atoms_around_the_adatom_A": "C 0.00 0.00 0.00; Mo -1.48 0.03 -1.21; Mo 1.48 -0.03 -1.21; Mo 0.41 2.53 -1.24; Mo -0.41 -2.53 -1.24; Mo 0.44 -1.28 -3.40; Mo -0.44 1.28 -3.40; Mo 2.31 -2.59 -1.28; Mo -2.30 2.59 -1.28"}}, "clean_surface": {"work_function_eV": {"r²SCAN+rVV10": 4.75, "PBEsol": 4.72, "RPBE": 4.43}, "top_layer's_d_band_centre_from_the_Fermi_level_eV": {"r²SCAN+rVV10": {"Mo": -0.22}}}, "free_atom": {"moment_muB": {"r²SCAN+rVV10": 2.0, "PBEsol": 2.0, "RPBE": 2.0}}, "run_times": ["r²SCAN+rVV10 relaxation of a bulk metal in the DFT code (1 atoms): 9 s on 8 vCPUs (AMD EPYC).", "r²SCAN+rVV10 relaxation of a clean slab (64 atoms): 388 s on 16 vCPUs (AMD EPYC).", "search for sites and paths on the learned potential PET-MAD-S v1.6.0 (65 atoms): 192 s on 8 vCPUs (AMD EPYC).", "r²SCAN+rVV10 single points that steer the search in the DFT code, 3 runs (65 atoms): 45 to 282 s each on 16 vCPUs (AMD EPYC, Intel Xeon).", "search for sites and paths on the learned potential PET-OMat-S v1.0.0, corrected to the DFT points so far, 3 runs (65 atoms): 138 to 411 s each on 8 vCPUs (AMD EPYC).", "r²SCAN+rVV10 points that settle a minimum, and its search for lower states, in the DFT code (65 atoms): 1,076 s on 16 vCPUs (AMD EPYC 9755).", "r²SCAN+rVV10 points that settle a saddle, and its search for lower states, in the DFT code (65 atoms): 916 s on 16 vCPUs (Intel Xeon).", "r²SCAN+rVV10 single point of a clean slab, with the search for lower states, in the DFT code (64 atoms): 391 s on 16 vCPUs (AMD EPYC).", "r²SCAN+rVV10 states of a free atom in the DFT code (1 atoms): 32 s on 8 vCPUs (AMD EPYC).", "r²SCAN+rVV10 single points for the adatom's vibrations in the DFT code, 2 runs (65 atoms): 267 to 372 s each on 16 vCPUs (AMD EPYC 9755, Intel Xeon).", "PBEsol relaxation of a bulk metal in the DFT code (1 atoms): 7 s on 8 vCPUs (AMD EPYC).", "PBEsol relaxation of a clean slab, 2 runs (64 atoms): 19 to 195 s each on 16 vCPUs (AMD EPYC).", "PBEsol single point of a clean slab, with the search for lower states, in the DFT code (64 atoms): 199 s on 16 vCPUs (AMD EPYC).", "PBEsol states of a free atom in the DFT code (1 atoms): 39 s on 8 vCPUs (AMD EPYC).", "PBEsol points that settle a minimum, and its search for lower states, in the DFT code (65 atoms): 205 s on 16 vCPUs (AMD EPYC).", "PBEsol points that settle a saddle, and its search for lower states, in the DFT code (65 atoms): 210 s on 16 vCPUs (AMD EPYC).", "RPBE relaxation of a bulk metal in the DFT code (1 atoms): 7 s on 8 vCPUs (AMD EPYC).", "RPBE relaxation of a clean slab, 2 runs (64 atoms): 21 to 323 s each on 16 vCPUs (AMD EPYC).", "RPBE single point of a clean slab, with the search for lower states, in the DFT code (64 atoms): 215 s on 16 vCPUs (AMD EPYC).", "RPBE states of a free atom in the DFT code (1 atoms): 84 s on 8 vCPUs (AMD EPYC 9755).", "RPBE points that settle a minimum, and its search for lower states, in the DFT code (65 atoms): 266 s on 16 vCPUs (AMD EPYC).", "RPBE points that settle a saddle, and its search for lower states, in the DFT code (65 atoms): 241 s on 16 vCPUs (AMD EPYC)."]}